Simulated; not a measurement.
{"formula": "HgCd4S5", "space_group": "R3m", "property": "Seebeck coefficient against doping and temperature", "of": {"carriers": "holes"}, "method": {"name": "Boltzmann equation at a constant relaxation time, on HSE06's bands with spin–orbit coupling, as our own script fitted them to its levels and r²SCAN's", "program": "The DFT code and BoltzTraP2 26.3.1", "known_error": "In our tests on 16 doped crystals with gaps under 1 eV in r²SCAN, it missed 66 measured coefficients by 20 μV/K in the median, and nine in ten by under 70. Our checks add no k-points between the lines that a note describes, so a value can occasionally be off by several times what they show, above all where many bands cross near an edge, as in a supercell."}, "notes": ["Each mass is that of one parabolic band with as many holes and the same conductivity or Seebeck coefficient.", "While one sign of carrier conducts, the coefficient depends on how the relaxation time changes with energy, and not on its length. The second set of values has scattering in proportion to the density of states, which in doped crystals missed measurements by more, nearly always falling short, and sometimes had the wrong sign.", "Doping only moves the Fermi level in the static crystal's bands, which is crude at 10²¹ per cm³. Phonon drag and polarons are left out, and whether the crystal can be so doped or so heated isn't calculated.", "The remaining notes are on the crystal's structure and ground state.", "Without spin–orbit coupling, a narrow gap in r²SCAN+rVV10 of a compound of Sb, Te, Hg or Tl can be too wide as well as too narrow."], "caution": "Some of these results are doubtful; see the notes after them.", "structure": {"cell": {"a": 4.144, "c": 50.699}, "sites": [["Hg", "3a", 0, 0, 0], ["Cd", "3a", 0, 0, 0.1997], ["Cd", "3a", 0, 0, 0.3999], ["Cd", "3a", 0, 0, 0.5995], ["Cd", "3a", 0, 0, 0.7999], ["S", "3a", 0, 0, 0.0503], ["S", "3a", 0, 0, 0.2497], ["S", "3a", 0, 0, 0.45], ["S", "3a", 0, 0, 0.6494], ["S", "3a", 0, 0, 0.8499]], "relaxed_in": "r²SCAN+rVV10", "starting_structure": "a calculated one from the Alexandria database"}, "values": {"net_doping_per_cm3": [1e+18, 1e+19, 1e+20, 1e+21], "seebeck_coefficient_microvolt_per_K": {"300 K": [547, 349, 153, 40], "600 K": [617, 418, 223, 77], "900 K": [667, 469, 274, 114]}, "seebeck_coefficient_with_scattering_by_density_of_states_microvolt_per_K": {"300 K": [538, 339, 141, 18], "600 K": [593, 395, 197, 35], "900 K": [627, 430, 233, 58]}, "seebeck_coefficient_by_axis_microvolt_per_K": {"a": {"300 K": [547, 348, 152, 33], "600 K": [611, 413, 217, 69], "900 K": [658, 460, 264, 106]}, "c": {"300 K": [null, null, null, 81], "600 K": [794, 596, 393, 127], "900 K": [802, 603, 399, 155]}}, "conductivity_over_relaxation_time_1e18_per_ohm_m_s": {"300 K": [0.027, 0.27, 2.7, 21], "600 K": [0.025, 0.25, 2.5, 21], "900 K": [0.024, 0.24, 2.3, 21]}, "conductivity_over_relaxation_time_by_axis_1e18_per_ohm_m_s": {"a": {"300 K": [0.041, 0.41, 3.9, 27], "600 K": [0.037, 0.37, 3.6, 27], "900 K": [0.033, 0.33, 3.3, 27]}, "c": {"300 K": [null, null, null, 9.6], "600 K": [0.0023, 0.023, 0.28, 9.7], "900 K": [0.0045, 0.046, 0.51, 9.6]}}, "undoped_seebeck_coefficient_microvolt_per_K": {"900 K": -627}, "undoped_seebeck_coefficient_with_scattering_by_density_of_states_microvolt_per_K": {"900 K": -843}, "undoped_seebeck_coefficient_by_axis_microvolt_per_K": {"a": {"900 K": -557}, "c": {"900 K": -830}}, "undoped_conductivity_over_relaxation_time_1e18_per_ohm_m_s": {"900 K": 0.00042}, "undoped_conductivity_over_relaxation_time_by_axis_1e18_per_ohm_m_s": {"a": {"900 K": 0.00047}, "c": {"900 K": 0.00033}}, "undoped_carriers_of_each_sign_per_cm3": {"900 K": 2400000000000000.0}, "fermi_level_below_the_valence_band_top_eV": {"300 K": [-0.11, -0.05, 0.02, 0.24], "600 K": [-0.26, -0.14, -0.01, 0.23], "900 K": [-0.44, -0.26, -0.07, 0.21]}, "conductivity_mass_in_electron_masses": {"300 K": [1.0, 1.0, 1.1, 1.3], "600 K": [1.1, 1.1, 1.1, 1.3], "900 K": [1.2, 1.2, 1.2, 1.3]}, "seebeck_mass_in_electron_masses": {"300 K": [1.5, 1.5, 1.4, 1.3], "600 K": [1.3, 1.3, 1.3, 1.3], "900 K": [1.3, 1.3, 1.3, 1.4]}, "highest_power_factor_over_relaxation_time_1e10_W_per_m_K2_s": {"300 K": 6.3, "600 K": 14, "900 K": 27}, "doping_at_that_power_factor_per_cm3": {"300 K": 8e+19, "600 K": 2e+20, "900 K": 1e+21}, "seebeck_coefficient_at_that_power_factor_microvolt_per_K": {"300 K": 169, "600 K": 154, "900 K": 114}, "gap_of_these_bands_eV": 1.54}, "ground_state": {"method": "r²SCAN+rVV10", "program": "dft", "energy_above_hull_meV_per_atom": 12, "magnetic_order": "none"}, "notes_on_the_results": {"notes": ["The bands are r²SCAN's, corrected by a fit to HSE06's own levels at 34 k-points. Near the edges the fit misses a point that is left out of it by about 4 meV, on average.", "The bands have a gap of 1.54 eV, against a gap of 0.94 eV in r²SCAN with spin–orbit coupling.", "The sums count the calculated bands' states within 1.2 eV of the band edges, with BoltzTraP2's limit on the Fermi function's argument (fd._FD_XMAX) set to 60. For the second set, our script finds the mean squared velocity at each energy in bins of 0.005 meV, on up to eight randomly shifted k-meshes.", "BoltzTraP2 interpolated the bands from 476 k-points that symmetry leaves distinct, and misses further points near the edges by about 1 meV. The crystal's lattice planes lie up to 16.9 Å apart, so each k-point near a band edge was put on a line of 16 across the zone, at right angles to those planes. As a check, the sums were repeated with lines of half as many, and with a Fourier series that is smoother from one line to the next, each time with other random shifts. That changes the given tables of Seebeck coefficients and conductivities by 3% or less, with a coefficient's size taken as at least 86 μV/K and at most 500. Any that it changes by over 5%, or doesn't give, is null, as is an axis's coefficient wherever its conductivity is. So is any mass or power factor that rests on one, or itself changes by over 10%, or whose best doping isn't settled. The values along an axis are null wherever it conducts under 2% as well as the best, since the fit's errors of a few meV can exceed the bands' own dispersion along it.", "The undoped values hang on the gap, and the coefficient above all on the assumption that electrons and holes have the same relaxation time. At 900 K they hold only for a perfect crystal, since a real one's defects can outnumber so few carriers. At 300 and 600 K so few carriers cross the gap that they aren't given.", "The values without an axis are for grains of all orientations side by side. It can conduct under 5% as well along c as it does at best, so the coefficient there is of little use.", "The highest power factor is sought among the dopings of 10¹⁷ to 10²¹ per cm³ that give the coefficient the carriers' own sign, and leave the Fermi level within 0.5 eV of the gap. At 900 K it is still rising at one of those limits."]}, "run_times": {"this_property": ["r²SCAN single point, 2 runs (10 atoms): 8 s (49 k-points) and 19 s (196 k-points) on 4 vCPUs (Intel Xeon 6975P-C).", "r²SCAN single point with band energies, 2 runs (10 atoms, 121 k-points): 9 s (bands at 3 k-points) and 16 s (bands at 72 k-points) on 4 vCPUs (AMD EPYC).", "r²SCAN+SOC single point with band energies, 11 runs (10 atoms, 100 k-points): from 10 s (bands at 3 k-points) to 1.7 min (bands at 102 k-points) on 16 vCPUs, summing to 7.5 min.", "Gaussian-process model of a hybrid's correction to the bands, 3 runs: 1 s each on 4 vCPUs (AMD EPYC), summing to 3 s.", "HSE06+SOC single point with band energies, 2 runs (10 atoms, 16 k-points, light settings): 4.4 min (bands at 12 k-points) and 5.0 min (bands at 18 k-points) on 16 vCPUs (AMD EPYC).", "BoltzTraP2, band interpolation and Boltzmann transport, 3 runs (10 atoms, 28 bands): from 68 s (476 irreducible k-points) to 79 s (248 irreducible k-points) on 4 vCPUs (AMD EPYC), summing to 3.6 min.", "Together these used 4.8 vCPU-hours."]}}